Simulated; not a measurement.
{"material": "amorphous Si₀.₇Ga₀.₃O₁.₈₅ on GaN", "family": "amorphous insulators on GaN and silicon carbide", "design": {"channel": "GaN", "host": "Si", "guest": "Ga", "share": 0.3, "nitrogen": 0}, "what": "one periodic stack of amorphous Si₀.₇Ga₀.₃O₁.₈₅ and GaN(0001), with two interfaces", "formula": "Ga132H18N120O83Si28", "method": "Quenched from the melt with the learned potential PET-MAD, and partly relaxed in r²SCAN with the channel's inner planes held. The barriers use this stack's line-up, HSE06 edges for the channel, and dielectric-dependent PBE0 edges for the vibrating glass. The channel is two mirrored halves, whose backs are capped with hydrogen and face each other across a gap.", "check_against_measurements": {"summary": "Barriers for holes were compared with 18 photoemission values from three groups, mostly of simple oxides on GaN. A change of insulator within one group's values was 0.63 eV off, against 1.03 eV for predicting no change, but among the metal oxides alone it was hardly better than predicting no change. Barriers for electrons failed the same check (1.6 eV off, no better than no change), and oxynitrides, the interface's own dipole and the other properties are unchecked.", "properties": {"barrier for holes": {"bar": "missed, with an error in a change of 0.63 eV, where 0.5 was allowed and predicting no change gives 1.03", "least_change_taken_as_resolved": "0.65 eV"}}, "failed": {"barrier for electrons": "an error in a change of 1.63 eV, against a bar of 0.50 and 1.60 for predicting no change"}}, "known_limit": "Against 12 measured cases on GaN and SiC, ten of this method's conduction edges were within about 0.8 eV, as often high as low. MgO's was about 3 eV too low, and that of an oxide of Al and Ti 1.5 eV too high. So a change in the barrier for electrons between insulators was no better than predicting none.", "caveats": ["By our own rule, a cell is partly crystallised if its cations' strongest Bragg peak is over half a perfect crystal's. Glassy ones have 0.15 to 0.4 of it, and some lie between.", "The hybrid's gaps of these glasses can miss those of real films by about 2 eV either way. Silica's is 9.9 eV against a measured 8.9 (Afanas'ev and Stesmans, 2000), and MgO's barriers on GaN are 2.3 eV for holes and 0.1 for electrons, against a measured 1.2 and 2.8 (Supardan and colleagues, 2019)."], "against_photoemission": "This very pair wasn't compared. In the check's SiO₂ on GaN, the barrier for holes is within 0.1 eV of the median of 2 series of measurements (whose values span 1.2 eV). This design may miss by another amount.", "quench_ps": 13.8, "partly_crystallised": false, "strongest_bragg_peak_of_the_cations": 0.243, "barriers_ev": {"electrons": 3.607, "holes": 1.296}, "r2scan_gap_at_one_k_point_ev": 1.369, "largest_force_left_ev_angstrom": 0.123, "structure_from_learned_potential": {"lattice_angstrom": [[9.567, 5.524, 0.0], [-9.567, 5.524, 0.0], [0.0, 0.0, 46.285]], "sites_fractional": [["Ga", 0.9995, 0.5042, 0.6056], ["Ga", 0.1642, 0.8303, 0.6028], ["Ga", 0.0004, 0.0008, 0.6048], ["Ga", 0.1612, 0.3342, 0.6083], ["Ga", 0.3312, 0.6669, 0.6055], ["Ga", 0.334, 0.166, 0.6035], ["Ga", 0.4981, 0.5017, 0.6071], ["Ga", 0.6724, 0.8387, 0.6072], ["Ga", 0.4904, 0.9907, 0.6061], ["Ga", 0.6661, 0.3411, 0.6057], ["Ga", 0.8325, 0.6677, 0.6051], ["Ga", 0.8324, 0.1751, 0.606], ["N", 0.1649, 0.6663, 0.5904], ["N", 0.3304, 0.9965, 0.5903], ["N", 0.1669, 0.1699, 0.593], ["N", 0.3286, 0.498, 0.5933], ["N", 0.5036, 0.8333, 0.5926], ["N", 0.4992, 0.3348, 0.5918], ["N", 0.6667, 0.6699, 0.5927], ["N", 0.8377, 0.0107, 0.5924], ["N", 0.6601, 0.1654, 0.5951], ["N", 0.8314, 0.5004, 0.5911], ["N", 0.9999, 0.8351, 0.591], ["N", 0.9969, 0.3367, 0.5923], ["Ga", 0.1664, 0.6661, 0.5491], ["Ga", 0.333, 0.9992, 0.549], ["Ga", 0.1665, 0.1676, 0.5503], ["Ga", 0.3325, 0.4993, 0.5508], ["Ga", 0.5008, 0.8331, 0.5503], ["Ga", 0.5004, 0.3343, 0.5498], ["Ga", 0.6664, 0.6671, 0.5505], ["Ga", 0.8336, 0.0013, 0.5501], ["Ga", 0.6657, 0.1664, 0.5507], ["Ga", 0.8335, 0.5002, 0.5496], ["Ga", 0.9999, 0.8333, 0.5493], ["Ga", 0.0001, 0.334, 0.5502], ["N", 0.0, 0.5, 0.5362], ["N", 0.1667, 0.8333, 0.5362], ["N", 0.0, 0.0, 0.5362], ["N", 0.1667, 0.3333, 0.5362], ["N", 0.3333, 0.6667, 0.5362], ["N", 0.3333, 0.1667, 0.5362], ["N", 0.5, 0.5, 0.5362], ["N", 0.6667, 0.8333, 0.5362], ["N", 0.5, 0.0, 0.5362], ["N", 0.6667, 0.3333, 0.5362], ["N", 0.8333, 0.6667, 0.5362], ["N", 0.8333, 0.1667, 0.5362], ["Ga", 0.0, 0.5, 0.494], ["Ga", 0.1667, 0.8333, 0.494], ["Ga", 0.0, 0.0, 0.494], ["Ga", 0.1667, 0.3333, 0.494], ["Ga", 0.3333, 0.6667, 0.494], ["Ga", 0.3333, 0.1667, 0.494], ["Ga", 0.5, 0.5, 0.494], ["Ga", 0.6667, 0.8333, 0.494], ["Ga", 0.5, 0.0, 0.494], ["Ga", 0.6667, 0.3333, 0.494], ["Ga", 0.8333, 0.6667, 0.494], ["Ga", 0.8333, 0.1667, 0.494], ["N", 0.1667, 0.6667, 0.4801], ["N", 0.3333, 1.0, 0.4801], ["N", 0.1667, 0.1667, 0.4801], ["N", 0.3333, 0.5, 0.4801], ["N", 0.5, 0.8333, 0.4801], ["N", 0.5, 0.3333, 0.4801], ["N", 0.6667, 0.6667, 0.4801], ["N", 0.8333, 1.0, 0.4801], ["N", 0.6667, 0.1667, 0.4801], ["N", 0.8333, 0.5, 0.4801], ["N", 0.0, 0.8333, 0.4801], ["N", 1.0, 0.3333, 0.4801], ["Ga", 0.1667, 0.6667, 0.4379], ["Ga", 0.3333, 1.0, 0.4379], ["Ga", 0.1667, 0.1667, 0.4379], ["Ga", 0.3333, 0.5, 0.4379], ["Ga", 0.5, 0.8333, 0.4379], ["Ga", 0.5, 0.3333, 0.4379], ["Ga", 0.6667, 0.6667, 0.4379], ["Ga", 0.8333, 1.0, 0.4379], ["Ga", 0.6667, 0.1667, 0.4379], ["Ga", 0.8333, 0.5, 0.4379], ["Ga", 0.0, 0.8333, 0.4379], ["Ga", 1.0, 0.3333, 0.4379], ["N", 0.0, 0.5, 0.424], ["N", 0.1667, 0.8333, 0.424], ["N", 0.0, 0.0, 0.424], ["N", 0.1667, 0.3333, 0.424], ["N", 0.3333, 0.6667, 0.424], ["N", 0.3333, 0.1667, 0.424], ["N", 0.5, 0.5, 0.424], ["N", 0.6667, 0.8333, 0.424], ["N", 0.5, 0.0, 0.424], ["N", 0.6667, 0.3333, 0.424], ["N", 0.8333, 0.6667, 0.424], ["N", 0.8333, 0.1667, 0.424], ["Ga", 0.0, 0.5, 0.3817], ["Ga", 0.1667, 0.8333, 0.3817], ["Ga", 0.0, 0.0, 0.3817], ["Ga", 0.1667, 0.3333, 0.3817], ["Ga", 0.3333, 0.6667, 0.3817], ["Ga", 0.3333, 0.1667, 0.3817], ["Ga", 0.5, 0.5, 0.3817], ["Ga", 0.6667, 0.8333, 0.3817], ["Ga", 0.5, 0.0, 0.3817], ["Ga", 0.6667, 0.3333, 0.3817], ["Ga", 0.8333, 0.6667, 0.3817], ["Ga", 0.8333, 0.1667, 0.3817], ["N", 0.1667, 0.6667, 0.3679], ["N", 0.3333, 1.0, 0.3679], ["N", 0.1667, 0.1667, 0.3679], ["N", 0.3333, 0.5, 0.3679], ["N", 0.5, 0.8333, 0.3679], ["N", 0.5, 0.3333, 0.3679], ["N", 0.6667, 0.6667, 0.3679], ["N", 0.8333, 1.0, 0.3679], ["N", 0.6667, 0.1667, 0.3679], ["N", 0.8333, 0.5, 0.3679], ["N", 0.0, 0.8333, 0.3679], ["N", 1.0, 0.3333, 0.3679], ["H", 0.3333, 1.0, 0.3459], ["H", 0.1667, 0.1667, 0.3459], ["H", 0.3333, 0.5, 0.3459], ["H", 0.5, 0.8333, 0.3459], ["H", 0.6667, 0.6667, 0.3459], ["H", 0.6667, 0.1667, 0.3459], ["H", 0.8333, 0.5, 0.3459], ["H", 0.0, 0.8333, 0.3459], ["H", 1.0, 0.3333, 0.3459], ["Ga", 0.0025, 0.4978, 0.9994], ["Ga", 0.167, 0.8335, 0.9995], ["Ga", 0.0051, 0.0001, 0.0042], ["Ga", 0.1725, 0.332, 0.0017], ["Ga", 0.3398, 0.6666, 0.9995], ["Ga", 0.3411, 0.1625, 0.9996], ["Ga", 0.5071, 0.4965, 0.9964], ["Ga", 0.6713, 0.8338, 0.0016], ["Ga", 0.5002, 0.9892, 0.0025], ["Ga", 0.6709, 0.3265, 0.9994], ["Ga", 0.8385, 0.6695, 0.9999], ["Ga", 0.8417, 0.1654, 0.0014], ["N", 0.1702, 0.6667, 0.0124], ["N", 0.3355, 0.9948, 0.0144], ["N", 0.1763, 0.1645, 0.0147], ["N", 0.3419, 0.4991, 0.0122], ["N", 0.5042, 0.8296, 0.0157], ["N", 0.5067, 0.3331, 0.0127], ["N", 0.6681, 0.6622, 0.013], ["N", 0.8389, 0.0009, 0.0155], ["N", 0.6703, 0.1605, 0.0138], ["N", 0.8325, 0.4986, 0.0128], ["N", 0.0016, 0.8313, 0.0154], ["N", 0.0054, 0.3338, 0.0149], ["Ga", 0.1673, 0.6669, 0.0553], ["Ga", 0.3329, 0.9993, 0.0563], ["Ga", 0.1687, 0.1668, 0.0567], ["Ga", 0.3356, 0.5005, 0.0553], ["Ga", 0.5003, 0.8328, 0.057], ["Ga", 0.5011, 0.3342, 0.0554], ["Ga", 0.6664, 0.6651, 0.0555], ["Ga", 0.8335, 0.0002, 0.0571], ["Ga", 0.6672, 0.1661, 0.0563], ["Ga", 0.833, 0.4999, 0.0556], ["Ga", 0.0001, 0.8323, 0.057], ["Ga", 0.0008, 0.3339, 0.0565], ["N", 0.0, 0.5, 0.0699], ["N", 0.1667, 0.8333, 0.0699], ["N", 0.0, 0.0, 0.0699], ["N", 0.1667, 0.3333, 0.0699], ["N", 0.3333, 0.6667, 0.0699], ["N", 0.3333, 0.1667, 0.0699], ["N", 0.5, 0.5, 0.0699], ["N", 0.6667, 0.8333, 0.0699], ["N", 0.5, 0.0, 0.0699], ["N", 0.6667, 0.3333, 0.0699], ["N", 0.8333, 0.6667, 0.0699], ["N", 0.8333, 0.1667, 0.0699], ["Ga", 0.0, 0.5, 0.1122], ["Ga", 0.1667, 0.8333, 0.1122], ["Ga", 0.0, 0.0, 0.1122], ["Ga", 0.1667, 0.3333, 0.1122], ["Ga", 0.3333, 0.6667, 0.1122], ["Ga", 0.3333, 0.1667, 0.1122], ["Ga", 0.5, 0.5, 0.1122], ["Ga", 0.6667, 0.8333, 0.1122], ["Ga", 0.5, 0.0, 0.1122], ["Ga", 0.6667, 0.3333, 0.1122], ["Ga", 0.8333, 0.6667, 0.1122], ["Ga", 0.8333, 0.1667, 0.1122], ["N", 0.1667, 0.6667, 0.1261], ["N", 0.3333, 1.0, 0.1261], ["N", 0.1667, 0.1667, 0.1261], ["N", 0.3333, 0.5, 0.1261], ["N", 0.5, 0.8333, 0.1261], ["N", 0.5, 0.3333, 0.1261], ["N", 0.6667, 0.6667, 0.1261], ["N", 0.8333, 1.0, 0.1261], ["N", 0.6667, 0.1667, 0.1261], ["N", 0.8333, 0.5, 0.1261], ["N", 0.0, 0.8333, 0.1261], ["N", 1.0, 0.3333, 0.1261], ["Ga", 0.1667, 0.6667, 0.1683], ["Ga", 0.3333, 1.0, 0.1683], ["Ga", 0.1667, 0.1667, 0.1683], ["Ga", 0.3333, 0.5, 0.1683], ["Ga", 0.5, 0.8333, 0.1683], ["Ga", 0.5, 0.3333, 0.1683], ["Ga", 0.6667, 0.6667, 0.1683], ["Ga", 0.8333, 1.0, 0.1683], ["Ga", 0.6667, 0.1667, 0.1683], ["Ga", 0.8333, 0.5, 0.1683], ["Ga", 0.0, 0.8333, 0.1683], ["Ga", 1.0, 0.3333, 0.1683], ["N", 0.0, 0.5, 0.1822], ["N", 0.1667, 0.8333, 0.1822], ["N", 0.0, 0.0, 0.1822], ["N", 0.1667, 0.3333, 0.1822], ["N", 0.3333, 0.6667, 0.1822], ["N", 0.3333, 0.1667, 0.1822], ["N", 0.5, 0.5, 0.1822], ["N", 0.6667, 0.8333, 0.1822], ["N", 0.5, 0.0, 0.1822], ["N", 0.6667, 0.3333, 0.1822], ["N", 0.8333, 0.6667, 0.1822], ["N", 0.8333, 0.1667, 0.1822], ["Ga", 0.0, 0.5, 0.2244], ["Ga", 0.1667, 0.8333, 0.2244], ["Ga", 0.0, 0.0, 0.2244], ["Ga", 0.1667, 0.3333, 0.2244], ["Ga", 0.3333, 0.6667, 0.2244], ["Ga", 0.3333, 0.1667, 0.2244], ["Ga", 0.5, 0.5, 0.2244], ["Ga", 0.6667, 0.8333, 0.2244], ["Ga", 0.5, 0.0, 0.2244], ["Ga", 0.6667, 0.3333, 0.2244], ["Ga", 0.8333, 0.6667, 0.2244], ["Ga", 0.8333, 0.1667, 0.2244], ["N", 0.1667, 0.6667, 0.2383], ["N", 0.3333, 1.0, 0.2383], ["N", 0.1667, 0.1667, 0.2383], ["N", 0.3333, 0.5, 0.2383], ["N", 0.5, 0.8333, 0.2383], ["N", 0.5, 0.3333, 0.2383], ["N", 0.6667, 0.6667, 0.2383], ["N", 0.8333, 1.0, 0.2383], ["N", 0.6667, 0.1667, 0.2383], ["N", 0.8333, 0.5, 0.2383], ["N", 0.0, 0.8333, 0.2383], ["N", 1.0, 0.3333, 0.2383], ["H", 0.3333, 1.0, 0.2603], ["H", 0.1667, 0.1667, 0.2603], ["H", 0.3333, 0.5, 0.2603], ["H", 0.5, 0.8333, 0.2603], ["H", 0.6667, 0.6667, 0.2603], ["H", 0.6667, 0.1667, 0.2603], ["H", 0.8333, 0.5, 0.2603], ["H", 0.0, 0.8333, 0.2603], ["H", 1.0, 0.3333, 0.2603], ["O", 0.8627, 0.6727, 0.6437], ["Si", 0.8559, 0.9454, 0.6655], ["O", 0.6531, 0.8819, 0.8511], ["O", 0.1392, 0.8688, 0.9618], ["O", 0.3428, 0.1926, 0.7889], ["O", 0.6892, 0.6368, 0.8437], ["O", 0.4255, 0.4524, 0.8486], ["O", 0.4233, 0.9555, 0.6448], ["O", 0.299, 0.9773, 0.6853], ["O", 0.9025, 0.1004, 0.6771], ["O", 0.7232, 0.8883, 0.6443], ["O", 0.5991, 0.3714, 0.9066], ["O", 0.3298, 0.969, 0.7681], ["Si", 0.5079, 0.1303, 0.9482], ["O", 0.2484, 0.9625, 0.8217], ["Si", 0.0087, 0.8689, 0.9473], ["O", 0.3953, 0.429, 0.9061], ["Si", 0.2527, 0.0229, 0.7903], ["Si", 0.1176, 0.6196, 0.7765], ["O", 0.3533, 0.6034, 0.7315], ["O", 0.6678, 0.2574, 0.9593], ["O", 0.8636, 0.2809, 0.7456], ["O", 0.0956, 0.0769, 0.8717], ["O", 0.9943, 0.9642, 0.6449], ["Si", 0.3129, 0.4446, 0.7348], ["Si", 0.4032, 0.8748, 0.7702], ["Si", 0.7299, 0.2884, 0.6693], ["O", 0.9927, 0.8785, 0.9132], ["O", 0.4502, 0.2564, 0.6847], ["O", 0.0326, 0.1674, 0.9159], ["O", 0.0528, 0.72, 0.7783], ["Ga", 0.689, 0.7195, 0.9435], ["Ga", 0.6459, 0.5627, 0.7663], ["O", 0.9089, 0.3735, 0.8468], ["O", 0.4235, 0.4176, 0.7549], ["Ga", 0.5843, 0.4519, 0.6708], ["O", 0.4334, 0.182, 0.8659], ["O", 0.2852, 0.7153, 0.7784], ["Si", 0.9789, 0.8125, 0.7735], ["O", 0.4926, 0.4948, 0.6455], ["Ga", 0.8576, 0.3271, 0.9427], ["O", 0.6795, 0.2119, 0.873], ["Si", 0.4157, 0.2609, 0.7585], ["O", 0.007, 0.0139, 0.9616], ["Ga", 0.5218, 0.8143, 0.8782], ["O", 0.3287, 0.1214, 0.6418], ["O", 0.1604, 0.2947, 0.9633], ["Si", 0.4204, 0.8156, 0.9381], ["Si", 0.8467, 0.2724, 0.8739], ["O", 0.1874, 0.8985, 0.8795], ["Si", 0.5485, 0.478, 0.9185], ["O", 0.8977, 0.5921, 0.8312], ["Si", 0.0216, 0.3766, 0.734], ["O", 0.0688, 0.534, 0.7459], ["O", 0.1784, 0.3495, 0.8738], ["Si", 0.3049, 0.8094, 0.6616], ["O", 0.6779, 0.3709, 0.6466], ["O", 0.1608, 0.1315, 0.6861], ["O", 0.3974, 0.1663, 0.962], ["O", 0.6935, 0.8562, 0.9633], ["Ga", 0.7345, 0.3355, 0.7393], ["O", 0.9379, 0.8221, 0.8562], ["O", 0.5514, 0.7769, 0.6956], ["O", 0.1048, 0.3076, 0.6459], ["Si", 0.5569, 0.2271, 0.8884], ["Si", 0.985, 0.6553, 0.6582], ["O", 0.6814, 0.5728, 0.6996], ["Ga", 0.8614, 0.6384, 0.7186], ["O", 0.309, 0.6892, 0.6429], ["O", 0.3877, 0.6978, 0.962], ["O", 0.5577, 0.2612, 0.7523], ["O", 0.7695, 0.3708, 0.6989], ["O", 0.3036, 0.1739, 0.7332], ["Si", 0.5451, 0.5499, 0.8252], ["O", 0.5248, 0.9348, 0.7945], ["O", 0.7774, 0.5168, 0.7498], ["Si", 0.985, 0.2643, 0.6695], ["O", 0.146, 0.8047, 0.6474], ["Si", 0.0022, 0.5317, 0.8361], ["O", 0.9058, 0.1644, 0.8697], ["O", 0.3054, 0.7574, 0.6939], ["O", 0.5486, 0.8494, 0.9168], ["O", 0.0003, 0.5311, 0.6445], ["Si", 0.4296, 0.1013, 0.6673], ["Ga", 0.3433, 0.0032, 0.8542], ["Si", 0.0241, 0.1683, 0.9495], ["O", 0.5584, 0.5119, 0.9555], ["O", 0.6459, 0.7056, 0.7492], ["O", 0.2801, 0.7793, 0.9213], ["O", 0.8422, 0.8501, 0.6921], ["Ga", 0.5644, 0.8325, 0.8176], ["O", 0.8454, 0.2612, 0.6514], ["Ga", 0.1557, 0.9925, 0.6654], ["O", 0.6617, 0.6374, 0.9092], ["Si", 0.343, 0.4693, 0.876], ["O", 0.1502, 0.3526, 0.7453], ["O", 0.3989, 0.8745, 0.8635], ["Si", 0.8473, 0.7046, 0.8324], ["Si", 0.3043, 0.2327, 0.7015], ["O", 0.9255, 0.7948, 0.741], ["O", 0.59, 0.1391, 0.6733], ["O", 0.0946, 0.9732, 0.7801], ["Si", 0.4218, 0.7529, 0.7148], ["O", 0.5838, 0.4719, 0.8002], ["O", 0.5016, 0.6534, 0.8094], ["Si", 0.0517, 0.9172, 0.8795], ["O", 0.1104, 0.6149, 0.8613], ["O", 0.3702, 0.6271, 0.8783], ["Ga", 0.6775, 0.739, 0.7112], ["O", 0.9938, 0.6698, 0.6922], ["O", 0.4667, 0.8738, 0.7389], ["Ga", 0.2359, 0.7474, 0.8833], ["O", 0.4798, 0.9735, 0.9603], ["O", 0.8839, 0.1773, 0.9604], ["O", 0.5048, 0.1101, 0.9144], ["O", 0.024, 0.3591, 0.6983], ["O", 0.8621, 0.7337, 0.96], ["O", 0.9694, 0.483, 0.9615], ["O", 0.3299, 0.3902, 0.703], ["Si", 0.0559, 0.193, 0.8813], ["O", 0.8942, 0.3431, 0.9055], ["O", 0.0662, 0.5221, 0.8051], ["O", 0.8572, 0.7623, 0.799]]}, "structure_after_r2scan": {"lattice_angstrom": [[9.567, 5.524, 0.0], [-9.567, 5.524, 0.0], [0.0, 0.0, 46.285]], "sites_fractional": [["Ga", 0.9981, 0.5042, 0.6059], ["Ga", 0.163, 0.8301, 0.6032], ["Ga", 0.9986, 0.0004, 0.6052], ["Ga", 0.1597, 0.3338, 0.6088], ["Ga", 0.3295, 0.6672, 0.6062], ["Ga", 0.3328, 0.1657, 0.6037], ["Ga", 0.4968, 0.5013, 0.6076], ["Ga", 0.6718, 0.8399, 0.6075], ["Ga", 0.4893, 0.9904, 0.6063], ["Ga", 0.6648, 0.3405, 0.606], ["Ga", 0.831, 0.6672, 0.6052], ["Ga", 0.8316, 0.1742, 0.6066], ["N", 0.1634, 0.6664, 0.5905], ["N", 0.3293, 0.9962, 0.5904], ["N", 0.1656, 0.1695, 0.5932], ["N", 0.3274, 0.4983, 0.5937], ["N", 0.5026, 0.833, 0.5928], ["N", 0.4981, 0.3344, 0.592], ["N", 0.6654, 0.6703, 0.593], ["N", 0.8371, 0.0104, 0.5923], ["N", 0.6593, 0.1652, 0.5951], ["N", 0.8299, 0.5, 0.5912], ["N", 0.9989, 0.835, 0.5913], ["N", 0.9958, 0.3367, 0.5925], ["Ga", 0.1663, 0.6662, 0.5494], ["Ga", 0.3329, 0.9992, 0.5491], ["Ga", 0.1663, 0.1677, 0.5506], ["Ga", 0.3322, 0.4994, 0.5512], ["Ga", 0.5006, 0.8329, 0.5506], ["Ga", 0.5003, 0.3343, 0.5501], ["Ga", 0.6663, 0.6672, 0.5508], ["Ga", 0.8338, 0.0015, 0.5502], ["Ga", 0.6656, 0.1664, 0.5509], ["Ga", 0.8334, 0.5002, 0.5498], ["Ga", 0.9998, 0.8334, 0.5495], ["Ga", 1.0, 0.3341, 0.5504], ["N", 0.0, 0.5, 0.5362], ["N", 0.1667, 0.8333, 0.5362], ["N", 0.0, 0.0, 0.5362], ["N", 0.1667, 0.3333, 0.5362], ["N", 0.3333, 0.6667, 0.5362], ["N", 0.3333, 0.1667, 0.5362], ["N", 0.5, 0.5, 0.5362], ["N", 0.6667, 0.8333, 0.5362], ["N", 0.5, 0.0, 0.5362], ["N", 0.6667, 0.3333, 0.5362], ["N", 0.8333, 0.6667, 0.5362], ["N", 0.8333, 0.1667, 0.5362], ["Ga", 0.0, 0.5, 0.494], ["Ga", 0.1667, 0.8333, 0.494], ["Ga", 0.0, 0.0, 0.494], ["Ga", 0.1667, 0.3333, 0.494], ["Ga", 0.3333, 0.6667, 0.494], ["Ga", 0.3333, 0.1667, 0.494], ["Ga", 0.5, 0.5, 0.494], ["Ga", 0.6667, 0.8333, 0.494], ["Ga", 0.5, 0.0, 0.494], ["Ga", 0.6667, 0.3333, 0.494], ["Ga", 0.8333, 0.6667, 0.494], ["Ga", 0.8333, 0.1667, 0.494], ["N", 0.1667, 0.6667, 0.4801], ["N", 0.3333, 1.0, 0.4801], ["N", 0.1667, 0.1667, 0.4801], ["N", 0.3333, 0.5, 0.4801], ["N", 0.5, 0.8333, 0.4801], ["N", 0.5, 0.3333, 0.4801], ["N", 0.6667, 0.6667, 0.4801], ["N", 0.8333, 1.0, 0.4801], ["N", 0.6667, 0.1667, 0.4801], ["N", 0.8333, 0.5, 0.4801], ["N", 0.0, 0.8333, 0.4801], ["N", 1.0, 0.3333, 0.4801], ["Ga", 0.1667, 0.6667, 0.4379], ["Ga", 0.3333, 1.0, 0.4379], ["Ga", 0.1667, 0.1667, 0.4379], ["Ga", 0.3333, 0.5, 0.4379], ["Ga", 0.5, 0.8333, 0.4379], ["Ga", 0.5, 0.3333, 0.4379], ["Ga", 0.6667, 0.6667, 0.4379], ["Ga", 0.8333, 1.0, 0.4379], ["Ga", 0.6667, 0.1667, 0.4379], ["Ga", 0.8333, 0.5, 0.4379], ["Ga", 0.0, 0.8333, 0.4379], ["Ga", 1.0, 0.3333, 0.4379], ["N", 0.0, 0.5, 0.424], ["N", 0.1667, 0.8333, 0.424], ["N", 0.0, 0.0, 0.424], ["N", 0.1667, 0.3333, 0.424], ["N", 0.3333, 0.6667, 0.424], ["N", 0.3333, 0.1667, 0.424], ["N", 0.5, 0.5, 0.424], ["N", 0.6667, 0.8333, 0.424], ["N", 0.5, 0.0, 0.424], ["N", 0.6667, 0.3333, 0.424], ["N", 0.8333, 0.6667, 0.424], ["N", 0.8333, 0.1667, 0.424], ["Ga", 0.0, 0.5, 0.3817], ["Ga", 0.1667, 0.8333, 0.3817], ["Ga", 0.0, 0.0, 0.3817], ["Ga", 0.1667, 0.3333, 0.3817], ["Ga", 0.3333, 0.6667, 0.3817], ["Ga", 0.3333, 0.1667, 0.3817], ["Ga", 0.5, 0.5, 0.3817], ["Ga", 0.6667, 0.8333, 0.3817], ["Ga", 0.5, 0.0, 0.3817], ["Ga", 0.6667, 0.3333, 0.3817], ["Ga", 0.8333, 0.6667, 0.3817], ["Ga", 0.8333, 0.1667, 0.3817], ["N", 0.1667, 0.6667, 0.3679], ["N", 0.3333, 1.0, 0.3679], ["N", 0.1667, 0.1667, 0.3679], ["N", 0.3333, 0.5, 0.3679], ["N", 0.5, 0.8333, 0.3679], ["N", 0.5, 0.3333, 0.3679], ["N", 0.6667, 0.6667, 0.3679], ["N", 0.8333, 1.0, 0.3679], ["N", 0.6667, 0.1667, 0.3679], ["N", 0.8333, 0.5, 0.3679], ["N", 0.0, 0.8333, 0.3679], ["N", 1.0, 0.3333, 0.3679], ["H", 0.3333, 1.0, 0.3459], ["H", 0.1667, 0.1667, 0.3459], ["H", 0.3333, 0.5, 0.3459], ["H", 0.5, 0.8333, 0.3459], ["H", 0.6667, 0.6667, 0.3459], ["H", 0.6667, 0.1667, 0.3459], ["H", 0.8333, 0.5, 0.3459], ["H", 0.0, 0.8333, 0.3459], ["H", 1.0, 0.3333, 0.3459], ["Ga", 0.9997, 0.4985, 0.9991], ["Ga", 0.1639, 0.8343, 0.9989], ["Ga", 0.0031, 0.0008, 0.0039], ["Ga", 0.1699, 0.3322, 0.0015], ["Ga", 0.3377, 0.667, 0.9996], ["Ga", 0.3388, 0.1632, 0.9995], ["Ga", 0.5044, 0.4972, 0.9961], ["Ga", 0.6693, 0.8347, 0.0015], ["Ga", 0.4981, 0.9896, 0.0021], ["Ga", 0.6686, 0.3273, 0.9992], ["Ga", 0.835, 0.6702, 0.9995], ["Ga", 0.8393, 0.1659, 0.0012], ["N", 0.1678, 0.6676, 0.0122], ["N", 0.3333, 0.9949, 0.0142], ["N", 0.1743, 0.165, 0.0146], ["N", 0.3393, 0.4992, 0.0123], ["N", 0.5023, 0.8306, 0.0157], ["N", 0.5047, 0.3336, 0.0126], ["N", 0.6656, 0.663, 0.013], ["N", 0.8376, 0.0019, 0.0155], ["N", 0.6683, 0.161, 0.0137], ["N", 0.8299, 0.4997, 0.0128], ["N", 0.9989, 0.8319, 0.0152], ["N", 0.0032, 0.3345, 0.0148], ["Ga", 0.1669, 0.6671, 0.0551], ["Ga", 0.3326, 0.9992, 0.0561], ["Ga", 0.1685, 0.1668, 0.0565], ["Ga", 0.3353, 0.5005, 0.0552], ["Ga", 0.5002, 0.833, 0.0569], ["Ga", 0.501, 0.3344, 0.0552], ["Ga", 0.6662, 0.6652, 0.0554], ["Ga", 0.8334, 0.0004, 0.057], ["Ga", 0.667, 0.166, 0.0562], ["Ga", 0.8326, 0.5001, 0.0554], ["Ga", 0.9998, 0.8324, 0.0568], ["Ga", 0.0005, 0.334, 0.0564], ["N", 0.0, 0.5, 0.0699], ["N", 0.1667, 0.8333, 0.0699], ["N", 0.0, 0.0, 0.0699], ["N", 0.1667, 0.3333, 0.0699], ["N", 0.3333, 0.6667, 0.0699], ["N", 0.3333, 0.1667, 0.0699], ["N", 0.5, 0.5, 0.0699], ["N", 0.6667, 0.8333, 0.0699], ["N", 0.5, 0.0, 0.0699], ["N", 0.6667, 0.3333, 0.0699], ["N", 0.8333, 0.6667, 0.0699], ["N", 0.8333, 0.1667, 0.0699], ["Ga", 0.0, 0.5, 0.1122], ["Ga", 0.1667, 0.8333, 0.1122], ["Ga", 0.0, 0.0, 0.1122], ["Ga", 0.1667, 0.3333, 0.1122], ["Ga", 0.3333, 0.6667, 0.1122], ["Ga", 0.3333, 0.1667, 0.1122], ["Ga", 0.5, 0.5, 0.1122], ["Ga", 0.6667, 0.8333, 0.1122], ["Ga", 0.5, 0.0, 0.1122], ["Ga", 0.6667, 0.3333, 0.1122], ["Ga", 0.8333, 0.6667, 0.1122], ["Ga", 0.8333, 0.1667, 0.1122], ["N", 0.1667, 0.6667, 0.1261], ["N", 0.3333, 1.0, 0.1261], ["N", 0.1667, 0.1667, 0.1261], ["N", 0.3333, 0.5, 0.1261], ["N", 0.5, 0.8333, 0.1261], ["N", 0.5, 0.3333, 0.1261], ["N", 0.6667, 0.6667, 0.1261], ["N", 0.8333, 1.0, 0.1261], ["N", 0.6667, 0.1667, 0.1261], ["N", 0.8333, 0.5, 0.1261], ["N", 0.0, 0.8333, 0.1261], ["N", 1.0, 0.3333, 0.1261], ["Ga", 0.1667, 0.6667, 0.1683], ["Ga", 0.3333, 1.0, 0.1683], ["Ga", 0.1667, 0.1667, 0.1683], ["Ga", 0.3333, 0.5, 0.1683], ["Ga", 0.5, 0.8333, 0.1683], ["Ga", 0.5, 0.3333, 0.1683], ["Ga", 0.6667, 0.6667, 0.1683], ["Ga", 0.8333, 1.0, 0.1683], ["Ga", 0.6667, 0.1667, 0.1683], ["Ga", 0.8333, 0.5, 0.1683], ["Ga", 0.0, 0.8333, 0.1683], ["Ga", 1.0, 0.3333, 0.1683], ["N", 0.0, 0.5, 0.1822], ["N", 0.1667, 0.8333, 0.1822], ["N", 0.0, 0.0, 0.1822], ["N", 0.1667, 0.3333, 0.1822], ["N", 0.3333, 0.6667, 0.1822], ["N", 0.3333, 0.1667, 0.1822], ["N", 0.5, 0.5, 0.1822], ["N", 0.6667, 0.8333, 0.1822], ["N", 0.5, 0.0, 0.1822], ["N", 0.6667, 0.3333, 0.1822], ["N", 0.8333, 0.6667, 0.1822], ["N", 0.8333, 0.1667, 0.1822], ["Ga", 0.0, 0.5, 0.2244], ["Ga", 0.1667, 0.8333, 0.2244], ["Ga", 0.0, 0.0, 0.2244], ["Ga", 0.1667, 0.3333, 0.2244], ["Ga", 0.3333, 0.6667, 0.2244], ["Ga", 0.3333, 0.1667, 0.2244], ["Ga", 0.5, 0.5, 0.2244], ["Ga", 0.6667, 0.8333, 0.2244], ["Ga", 0.5, 0.0, 0.2244], ["Ga", 0.6667, 0.3333, 0.2244], ["Ga", 0.8333, 0.6667, 0.2244], ["Ga", 0.8333, 0.1667, 0.2244], ["N", 0.1667, 0.6667, 0.2383], ["N", 0.3333, 1.0, 0.2383], ["N", 0.1667, 0.1667, 0.2383], ["N", 0.3333, 0.5, 0.2383], ["N", 0.5, 0.8333, 0.2383], ["N", 0.5, 0.3333, 0.2383], ["N", 0.6667, 0.6667, 0.2383], ["N", 0.8333, 1.0, 0.2383], ["N", 0.6667, 0.1667, 0.2383], ["N", 0.8333, 0.5, 0.2383], ["N", 0.0, 0.8333, 0.2383], ["N", 1.0, 0.3333, 0.2383], ["H", 0.3333, 1.0, 0.2603], ["H", 0.1667, 0.1667, 0.2603], ["H", 0.3333, 0.5, 0.2603], ["H", 0.5, 0.8333, 0.2603], ["H", 0.6667, 0.6667, 0.2603], ["H", 0.6667, 0.1667, 0.2603], ["H", 0.8333, 0.5, 0.2603], ["H", 0.0, 0.8333, 0.2603], ["H", 1.0, 0.3333, 0.2603], ["O", 0.8574, 0.6713, 0.6439], ["Si", 0.854, 0.9486, 0.6662], ["O", 0.6452, 0.8805, 0.851], ["O", 0.1309, 0.8677, 0.9615], ["O", 0.3431, 0.1933, 0.7905], ["O", 0.6827, 0.6334, 0.8436], ["O", 0.4184, 0.4469, 0.8477], ["O", 0.4208, 0.955, 0.6446], ["O", 0.2963, 0.971, 0.6847], ["O", 0.9036, 0.1027, 0.6788], ["O", 0.7244, 0.8985, 0.6443], ["O", 0.5968, 0.3737, 0.9077], ["O", 0.3293, 0.9702, 0.7691], ["Si", 0.5027, 0.1297, 0.9482], ["O", 0.2469, 0.9618, 0.8228], ["Si", 0.0002, 0.8682, 0.9471], ["O", 0.389, 0.4247, 0.9054], ["Si", 0.2522, 0.0236, 0.7915], ["Si", 0.1164, 0.6218, 0.7773], ["O", 0.348, 0.6004, 0.7317], ["O", 0.6622, 0.2571, 0.9594], ["O", 0.8607, 0.2824, 0.7455], ["O", 0.0839, 0.0737, 0.8711], ["O", 0.9924, 0.9672, 0.6455], ["Si", 0.3084, 0.4423, 0.7356], ["Si", 0.4016, 0.8748, 0.7704], ["Si", 0.7267, 0.2866, 0.6696], ["O", 0.9819, 0.8773, 0.9132], ["O", 0.4464, 0.2512, 0.6852], ["O", 0.0292, 0.1683, 0.9157], ["O", 0.0518, 0.7223, 0.7788], ["Ga", 0.6795, 0.7248, 0.9424], ["Ga", 0.6518, 0.5681, 0.7674], ["O", 0.9062, 0.3733, 0.8469], ["O", 0.4157, 0.4169, 0.7564], ["Ga", 0.5804, 0.4482, 0.6717], ["O", 0.4281, 0.1868, 0.8668], ["O", 0.2841, 0.7162, 0.779], ["Si", 0.9784, 0.8153, 0.7741], ["O", 0.4896, 0.4898, 0.6458], ["Ga", 0.8512, 0.327, 0.9425], ["O", 0.6748, 0.216, 0.8731], ["Si", 0.4158, 0.2653, 0.7604], ["O", 0.0017, 0.0145, 0.9615], ["Ga", 0.5121, 0.809, 0.8777], ["O", 0.3251, 0.1203, 0.6421], ["O", 0.1555, 0.2944, 0.9633], ["Si", 0.4163, 0.8144, 0.938], ["Si", 0.8414, 0.2739, 0.8741], ["O", 0.1826, 0.9036, 0.8809], ["Si", 0.5417, 0.4785, 0.9186], ["O", 0.89, 0.5872, 0.8308], ["Si", 0.0195, 0.3785, 0.7345], ["O", 0.0674, 0.5352, 0.7468], ["O", 0.1712, 0.3471, 0.8731], ["Si", 0.2998, 0.811, 0.6623], ["O", 0.6736, 0.3675, 0.6467], ["O", 0.1597, 0.1267, 0.6878], ["O", 0.3913, 0.1644, 0.9619], ["O", 0.6898, 0.8608, 0.9633], ["Ga", 0.7352, 0.3416, 0.7399], ["O", 0.9327, 0.8164, 0.8563], ["O", 0.5427, 0.7732, 0.6952], ["O", 0.1016, 0.3058, 0.6462], ["Si", 0.5528, 0.2306, 0.8889], ["Si", 0.9802, 0.6549, 0.6585], ["O", 0.6776, 0.5723, 0.6997], ["Ga", 0.8599, 0.6463, 0.7189], ["O", 0.3035, 0.6907, 0.6432], ["O", 0.3851, 0.6974, 0.9621], ["O", 0.56, 0.2707, 0.7537], ["O", 0.7636, 0.3699, 0.699], ["O", 0.3059, 0.1733, 0.7348], ["Si", 0.5397, 0.5449, 0.8248], ["O", 0.5261, 0.9332, 0.7939], ["O", 0.7816, 0.5233, 0.75], ["Si", 0.9839, 0.2659, 0.6704], ["O", 0.1407, 0.8047, 0.6473], ["Si", 0.9984, 0.5326, 0.8367], ["O", 0.896, 0.1621, 0.8704], ["O", 0.2961, 0.7513, 0.6941], ["O", 0.5426, 0.8435, 0.9167], ["O", 0.9959, 0.531, 0.6447], ["Si", 0.4271, 0.0993, 0.6673], ["Ga", 0.3401, 0.0072, 0.8555], ["Si", 0.0193, 0.169, 0.9492], ["O", 0.5506, 0.5137, 0.9554], ["O", 0.6423, 0.7035, 0.7492], ["O", 0.2743, 0.7775, 0.9221], ["O", 0.8346, 0.8466, 0.6919], ["Ga", 0.5621, 0.8282, 0.8169], ["O", 0.8435, 0.2602, 0.6521], ["Ga", 0.1526, 0.9914, 0.6657], ["O", 0.6522, 0.638, 0.9088], ["Si", 0.3369, 0.4652, 0.8751], ["O", 0.1449, 0.3501, 0.7456], ["O", 0.3934, 0.8775, 0.8652], ["Si", 0.8409, 0.7004, 0.8323], ["Si", 0.3032, 0.2293, 0.7032], ["O", 0.9267, 0.8013, 0.7415], ["O", 0.5874, 0.1365, 0.6731], ["O", 0.0939, 0.9751, 0.7815], ["Si", 0.4136, 0.7489, 0.7149], ["O", 0.5822, 0.4688, 0.8], ["O", 0.499, 0.6494, 0.8085], ["Si", 0.0433, 0.9161, 0.8795], ["O", 0.1019, 0.6177, 0.8624], ["O", 0.3651, 0.6228, 0.8775], ["Ga", 0.6687, 0.7363, 0.7111], ["O", 0.9899, 0.6717, 0.6923], ["O", 0.4594, 0.872, 0.7385], ["Ga", 0.2276, 0.7521, 0.8841], ["O", 0.4754, 0.9728, 0.9601], ["O", 0.8796, 0.1782, 0.9603], ["O", 0.5006, 0.1111, 0.9144], ["O", 0.0235, 0.3638, 0.6986], ["O", 0.8533, 0.7347, 0.9599], ["O", 0.9614, 0.4825, 0.9615], ["O", 0.3285, 0.3867, 0.7041], ["Si", 0.0479, 0.192, 0.8809], ["O", 0.8904, 0.3456, 0.9056], ["O", 0.0674, 0.5258, 0.8061], ["O", 0.8523, 0.7601, 0.799]]}, "definitions": "The barrier for holes is the channel's valence edge less the insulator's, and that for electrons is the insulator's conduction edge less the channel's. By our own rule, the glass's valence edge passes over one filled level for every 20 anions, which in oxides usually puts it 0.2 to 0.7 eV under the highest, and with nitrogen can put it further. Its conduction edge passes over up to as many empty levels that are spread over fewer than ten atoms.", "run_times": ["r²SCAN and HSE06 on the channel's crystal (4 atoms): 11 s on 16 vCPUs (Intel Xeon).", "melt, quench and vibrations of the glass with PET-MAD, 6 runs (114 atoms): 1,283 to 2,801 s each on 4 vCPUs (AMD EPYC, Intel Xeon).", "r²SCAN relaxation of the glass in the DFT code, 6 runs (114 atoms): 145 to 784 s each on 16 vCPUs (AMD EPYC, Intel Xeon).", "levels of the glass in the DFT code, once with HSE06 and twice with dielectric-dependent PBE0, 6 runs (114 atoms): 273 to 791 s each on 16 vCPUs (AMD EPYC, Intel Xeon).", "melt and quench of the insulator on the channel with PET-MAD, 10 runs (291 atoms): 973 to 1,853 s each on 16 vCPUs (AMD EPYC, Intel Xeon).", "r²SCAN relaxation of the stack in the DFT code, 10 runs (381 atoms): 405 to 937 s each on 16 vCPUs (AMD EPYC, Intel Xeon)."]}